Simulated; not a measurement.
{"formula": "Tl2AuInBr6", "space_group": "P1", "property": "electric field gradients and quadrupole couplings", "method": {"name": "r²SCAN+rVV10", "program": "dft", "known_error": "These runs use's own PAW data, which differ from the ground state's."}, "notes": ["The gradients are for atoms at rest. Vzz is the tensor's principal value of largest size. A coupling is the size of eQVzz/h, for the isotope's tabulated quadrupole moment Q (Stone, IAEA, INDC(NDS)-0833, 2021). A site's number counts its element's sites in the structure's order.", "Spin–orbit coupling is left out, which can move the gradients at and beside Tl, Au and In. In our tests it moved some heavy elements' by next to nothing, and Bi's in Bi₂Se₃ by over half.", "We haven't compared a gradient at Tl1 and Tl2 with measurement, so the known error doesn't cover it.", "The remaining notes are on the crystal's structure and ground state.", "In our tests on compounds of Rh, Ir, Pd, Pt or Au with oxygen or a halogen, the gap in r²SCAN+rVV10 was typically 30 to 50% narrower than HSE06's, which may itself be too wide."], "values": {"sites": {"Tl1": {"Vzz_1e21_V_per_m2": 7.58, "asymmetry": 0.58}, "Tl2": {"Vzz_1e21_V_per_m2": 7.6, "asymmetry": 0.49}, "Au": {"Vzz_1e21_V_per_m2": -33.3, "asymmetry": 0.28, "Vzz_axis": "towards a neighbouring Br", "isotope": "197Au", "quadrupole_coupling_size_MHz": 440, "highest_NQR_line_MHz": 223}, "In": {"Vzz_1e21_V_per_m2": 5.66, "asymmetry": 0.66, "isotope": "115In", "quadrupole_coupling_size_MHz": 106, "highest_NQR_line_MHz": 17.0}, "Br1": {"Vzz_1e21_V_per_m2": 24.2, "asymmetry": 0.13, "isotope": "79Br", "quadrupole_coupling_size_MHz": 180, "highest_NQR_line_MHz": 90.5}, "Br2": {"Vzz_1e21_V_per_m2": 25.0, "asymmetry": 0.13, "isotope": "79Br", "quadrupole_coupling_size_MHz": 186, "highest_NQR_line_MHz": 93.4}, "Br3": {"Vzz_1e21_V_per_m2": 36.4, "asymmetry": 0.53, "isotope": "79Br", "quadrupole_coupling_size_MHz": 271, "highest_NQR_line_MHz": 142}, "Br4": {"Vzz_1e21_V_per_m2": 26.2, "asymmetry": 0.28, "isotope": "79Br", "quadrupole_coupling_size_MHz": 195, "highest_NQR_line_MHz": 99.0}, "Br5": {"Vzz_1e21_V_per_m2": 34.9, "asymmetry": 0.52, "isotope": "79Br", "quadrupole_coupling_size_MHz": 260, "highest_NQR_line_MHz": 136}, "Br6": {"Vzz_1e21_V_per_m2": 25.2, "asymmetry": 0.12, "isotope": "79Br", "quadrupole_coupling_size_MHz": 188, "highest_NQR_line_MHz": 94.1}}}, "structure": {"cell": {"a": 7.535, "b": 7.428, "c": 7.564, "alpha": 59.45, "beta": 60.27, "gamma": 84.68}, "sites": [["Tl", "1a", 0, 0, 0], ["Tl", "1a", 0.3957, 0.481, 0.0914], ["Au", "1a", 0.2041, 0.728, 0.7704], ["In", "1a", 0.7211, 0.2336, 0.5382], ["Br", "1a", 0.0412, 0.0502, 0.4176], ["Br", "1a", 0.3966, 0.413, 0.5723], ["Br", "1a", 0.5458, 0.9666, 0.4709], ["Br", "1a", 0.5359, -0.0435, 0.998], ["Br", "1a", 0.8709, 0.4773, 0.0318], ["Br", "1a", 0.9387, 0.5314, 0.4817]], "relaxed_in": "r²SCAN+rVV10", "starting_structure": "a calculated one from the Alexandria database"}, "ground_state": {"method": "r²SCAN+rVV10", "program": "dft", "energy_above_hull_meV_per_atom": 36, "magnetic_order": "none"}, "notes_on_the_results": {"notes": ["By Löwdin's projections in the DFT code, Au's d orbitals hold 9.69 electrons, and dxy + dx²−y² − (dxz + dyz)/2 − dz² is +0.19, with z along the axis of Vzz. These counts move charge from anions to cations, so they compare only between sites with like neighbours, and to about 0.03 electron. A positive imbalance makes Vzz more positive, but uneven p orbitals, which aren't counted, often outweigh it.", "The gradient at Au is less sure than the known error says. Those of linear gold(I) were 11 to 38% too small, and those of square-planar gold(III) up to 1.9 mm/s off, most of all where the measured one is near zero."]}, "run_times": {"this_property": ["r²SCAN+rVV10 single point with electric field gradients (10 atoms, 5×5×5 k-mesh): 76 s on 4 vCPUs (Intel Xeon).", "r²SCAN+rVV10 single point (10 atoms, 5×5×5 k-mesh): 29 s on 16 vCPUs (Intel Xeon).", "Together these used 13 vCPU-minutes."]}}